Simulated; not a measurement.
{"material": "amorphous La₅₀Hf₂₀Y₁₆Ta₁₄ oxide", "nominal_atomic_percent": {"Hf": 7.3, "La": 18.25, "O": 63.5, "Ta": 5.11, "Y": 5.84}, "how_its_cells_were_made": "The learned potential PET-MAD-S 1.6 cooled 6 melts of about 99 atoms (starting temperature 3400 to 4400 K) at 74 to 250 K/ps, with its pressure corrected to DFT's, to 45% of their starting temperature, and then to 300 K in a few ps. VASP, in r²SCAN+rVV10 without spin, then relaxed each glass's atoms and volume at 0 K. Springs kept the hot anions from pairing. So fast a quench leaves more disorder than a real glass has, and the composition may really crystallise or unmix.", "cell": "Number 6 of 6. One cell's values scatter about the glass's.", "atoms_in_the_cell": {"Hf": 7, "La": 19, "O": 64, "Ta": 5, "Y": 6}, "structure": {"method": "A learned potential's quench, last relaxed in r²SCAN+rVV10 by our DFT code.", "cubic_cell_side_angstrom": 11.411, "positions_angstrom": {"Hf": [[4.96, 1.6, 7.37], [7.67, 8.72, 3.06], [6.68, 10.81, 5.46], [0.22, 10.09, 8.47], [9.84, 3.57, 7.47], [0.89, 4.42, 10.18], [8.04, 10.75, 8.45]], "La": [[1.33, 6.63, 6.53], [2.35, 10.24, 4.97], [4.0, 4.68, 8.84], [1.47, 1.66, 7.31], [9.45, 9.8, 11.33], [5.34, 0.87, 2.51], [4.92, 7.62, 5.34], [1.78, 6.15, 2.88], [3.8, 3.75, 4.86], [10.1, 5.95, 0.96], [4.15, 8.96, 1.75], [6.14, 7.85, 10.52], [1.71, 7.7, 10.8], [6.29, 5.18, 2.29], [2.68, 0.12, 11.04], [6.01, 0.9, 10.67], [7.3, 4.08, 10.3], [6.81, 5.37, 6.97], [9.21, 5.55, 4.49]], "O": [[8.77, 4.97, 8.55], [1.87, 4.99, 4.97], [0.3, 7.6, 1.43], [3.41, 2.94, 7.21], [4.2, 1.76, 0.66], [6.15, 5.9, 9.17], [5.15, 9.81, 6.28], [8.03, 0.97, 4.59], [0.51, 10.85, 3.6], [10.79, 8.43, 7.34], [6.66, 5.92, 4.62], [5.02, 10.68, 0.56], [2.18, 9.78, 9.04], [4.26, 0.25, 9.02], [10.85, 1.8, 3.25], [0.03, 3.13, 8.73], [9.03, 9.83, 2.16], [7.2, 1.68, 1.13], [8.58, 7.47, 10.87], [5.67, 2.75, 8.95], [5.07, 8.95, 8.8], [6.24, 10.23, 3.51], [3.37, 8.25, 3.86], [5.54, 1.08, 5.21], [1.59, 5.22, 0.53], [2.86, 8.64, 6.77], [10.87, 4.86, 6.32], [5.74, 3.06, 3.52], [11.07, 8.79, 9.93], [10.97, 4.91, 3.04], [8.81, 6.81, 6.49], [0.68, 0.61, 9.47], [3.97, 5.16, 2.79], [2.13, 2.99, 2.77], [0.69, 7.62, 4.49], [9.89, 11.08, 9.06], [8.31, 3.64, 6.1], [6.41, 7.78, 1.87], [0.45, 10.92, 6.63], [4.0, 7.44, 11.39], [8.17, 8.78, 8.13], [10.75, 3.2, 11.22], [8.97, 2.18, 9.06], [2.21, 9.57, 0.64], [8.26, 3.53, 3.53], [9.89, 9.4, 4.79], [1.87, 5.71, 8.85], [1.07, 1.08, 1.01], [5.86, 3.27, 6.24], [7.41, 10.35, 10.29], [3.35, 0.16, 6.76], [8.3, 4.43, 0.93], [9.74, 0.8, 0.13], [8.62, 10.66, 6.45], [5.38, 4.52, 0.2], [1.66, 1.72, 4.94], [7.39, 8.69, 5.17], [2.6, 3.35, 10.23], [6.62, 0.4, 7.55], [4.31, 5.75, 6.57], [3.03, 0.11, 2.97], [9.1, 7.25, 2.94], [11.0, 6.0, 10.22], [10.65, 2.12, 6.24]], "Ta": [[1.4, 1.19, 2.81], [3.83, 9.95, 7.92], [9.09, 8.67, 6.32], [7.12, 2.63, 4.83], [10.5, 1.65, 10.08]], "Y": [[11.03, 8.86, 3.04], [9.17, 2.44, 1.71], [3.39, 3.77, 0.91], [0.28, 3.46, 4.58], [10.32, 0.29, 5.02], [9.61, 7.06, 9.0]]}}, "density": {"method": "The volume that VASP's r²SCAN+rVV10 gave after the learned potential's quench.", "known_error": "It was 4% from the measured density (root mean square) in 45 oxide glasses and dense films.", "g_per_cm3": 7.1}, "thermal_conductivity": {"method": "Calculated by the harmonic theory of Allen and Feldman, in r²SCAN+rVV10 without spin, by our plane-wave PAW DFT code. That relaxed the cell's atoms again at its volume, to 0.003 eV/Å, and found its force constants by perturbation theory, at 500 eV and Γ. They were interpolated to 4×4×4 wavevectors, with the long-ranged forces of the Born charges. A mode's diffusivity sums its couplings to the others by the heat flux, and we gave that sum's delta function a Gaussian's standard deviation of 0.89 meV, which is four spacings of the lower half of the modes. The modes have Bose–Einstein statistics, and the structure is frozen at every temperature. Anharmonicity, the long free paths of sound waves, any electrons' heat and a film's interfaces are left out.", "known_error": "It usually reads low, and it failed its check on films. For about 55 bulk oxide glasses at room temperature, it gave a median 0.8 of the measured value, and 0.65 to 1.1 for eight in ten. About a quarter of those were measured as diffusivities, which we multiplied by our own heat capacities. For 19 oxide and nitride films the median was 0.8 too, but that range was 0.5 to 1.6, and it predicted the changes between one laboratory's films no better than assuming none. In–Zn and In–Ga–Zn oxides read 0.45 to 0.75, and no oxide of Hf or Zr could be checked. Other temperatures are nearly unchecked, and the cold values can be much lower still, as Si₃N₄'s was at 100 K.", "cautions": ["Some of these results are doubtful; see the notes after them."], "at_300_k_w_per_m_k": 0.774, "along_x_y_and_z_at_300_k_w_per_m_k": [0.791, 0.767, 0.764], "by_temperature_w_per_m_k": {"100 K": 0.422, "150 K": 0.564, "200 K": 0.662, "250 K": 0.729, "300 K": 0.774, "400 K": 0.828, "500 K": 0.857, "600 K": 0.874}, "notes_on_the_results": {"cautions": ["In this cell, some interpolated modes away from Γ are imaginary, and are left out."]}}, "dielectric_response": {"method": "Perturbation theory in r²SCAN+rVV10 by our DFT code, on a shifted 2×2×2 mesh, with the ions' part from the harmonic modes at Γ. One soft mode can dominate that part in a cell.", "known_error": "These weren't themselves checked against measurements. In 356 oxide cells both constants were a median 2% above those of a method in VASP, whose static constant erred by about 25% against measured oxides. That one was 1.6 to 1.8 times too high for five of nine films with much La or Zr, and only 0.4 to 0.6 of the four highest measured constants, those of Nb₂O₅, SrTa₂O₆, LaLuO₃ and a bismuth borate.", "electronic_dielectric_constant": 4.31, "static_dielectric_constant": 31.5, "mean_born_charges_e": {"Hf": 4.88, "La": 4.15, "O": -2.56, "Ta": 5.53, "Y": 3.86}}, "notes_on_the_results": {"remarks": ["1 of the 6 melts showed Bragg peaks at first, and ended amorphous only when cooled again, faster."]}, "run_times": ["r²SCAN+rVV10 relaxation, perturbation theory with a field and Allen–Feldman sums in our DFT code (101 atoms): 750 s on 16 vCPUs (AMD EPYC)."]}